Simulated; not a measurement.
{"formula": "La5SbTe4", "space_group": "I4/mmm", "property": "Mössbauer parameters", "of": {"nucleus": "121Sb"}, "method": {"name": "r²SCAN+rVV10", "program": "dft", "known_error": "In our tests its isomer shifts missed 16 measured ones by 0.5 mm/s on average, and its quadrupole couplings missed 83 measured ones of various elements, three of them Sb's, by 10% in the median."}, "notes": ["The parameters are for atoms at rest. Velocities are for the γ ray of 37.13 keV. The coupling is eQVzz, for the ground level's tabulated quadrupole moment Q of −543 mb (Stone, IAEA, INDC(NDS)-0833, 2021).", "The isomer shift is against InSb, from the density at the nucleus by a straight line that is fitted to the measured shifts of 16 sites. In our tests that line put InSb itself at +0.47 mm/s, and not at zero. How well it ranks similar crystals hasn't been tested.", "Spin–orbit coupling is left out, which can move the gradients at and beside Sb and Te. In our tests it moved some heavy elements' by next to nothing, and Bi's in Bi₂Se₃ by over half."], "caution": "Some of these results are doubtful; see the notes after them.", "values": {"sites": {"Sb": {"isomer_shift_mm_per_s": 1.16, "quadrupole_coupling_mm_per_s": 0.29, "Vzz_1e21_V_per_m2": -0.66, "asymmetry": 0, "Vzz_axis": "along c (towards a neighbouring La)"}}}, "structure": {"cell": {"a": 4.575, "c": 32.423}, "sites": [["La", "2a", 0, 0, 0], ["La", "4e", 0, 0, 0.2011], ["La", "4e", 0, 0, 0.4014], ["Sb", "2b", 0, 0, 0.5], ["Te", "4e", 0, 0, 0.1006], ["Te", "4e", 0, 0, 0.3008]], "relaxed_in": "r²SCAN+rVV10", "starting_structure": "a calculated one from the Alexandria database"}, "ground_state": {"method": "r²SCAN+rVV10", "program": "dft", "energy_above_hull_meV_per_atom": 6, "magnetic_order": "none"}, "notes_on_the_results": {"notes": ["At Sb, a coarser mesh of k-points changes the quadrupole coupling by 0.03 mm/s.", "By Löwdin's projections, Sb's valence shell holds 1.53 s and 3.89 p electrons, of which the p orbital along the axis of Vzz holds 1.30 electrons, and the two across it 1.30 each on average. These counts move charge from anions to cations, so they compare only between sites with like neighbours, and to about 0.03 electron. In our tests an imbalance of under 0.2 electron followed the gradient poorly. In a few test crystals an s electron was worth about −19 mm/s of shift, and a p electron +1."]}, "run_times": {"this_property": ["r²SCAN+rVV10 single point with electric field gradients, 2 runs (10 atoms): 20 s (675 k-points) and 28 s (1,323 k-points) on 16 vCPUs (AMD EPYC).", "r²SCAN+rVV10 single point (10 atoms, 256 k-points): 57 s on 4 vCPUs (AMD EPYC).", "Together these used 17 vCPU-minutes."]}}